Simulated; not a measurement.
{"conductor": "Ir (fcc)", "boundary": "Σ3 (112)[1-10] symmetric tilt boundary", "disorientation_deg": 60.0, "guest": "S", "series": ["The resistance that guests add to the Σ3 (112)[1-10] symmetric tilt boundary of Ir (fcc)", "The resistance that S adds to conductors' grain boundaries"], "method": "Landauer transmission at zero bias between two semi-infinite perfect crystals, from plane-wave PAW DFT in our DFT code, in r²SCAN, PBEsol, LAK (the meta-GGA of Lebeda, Aschebrock and Kümmel) and PBEsol+SOC (with spin–orbit coupling), all on one structure. The junction's potential comes from a slab of 62 atoms, with about 15 Å or more of each crystal, k-points that span 38 Å or more, a Gaussian smearing of 0.1 eV and no search for lower electronic states. Each crystal's potential comes from a bulk run of its own. The plane waves fade out smoothly around 570 eV in r²SCAN, 330 eV in PBEsol, 570 eV in LAK and 330 eV in PBEsol+SOC. The conductance per area, G, is averaged over the electrons' energies at 300 K, with the atoms at rest, and is summed over 886 inequivalent k-points in r²SCAN, which the program refined. With G₁ and G₂ the perfect crystals' ballistic conductances, the specific resistance is 1/G − (1/G₁ + 1/G₂)/2, a formula that takes the arriving electrons' directions to be randomised. 1 fΩ m² is 10⁻¹⁵ Ω m². Those sizes and methods are of the cell with 5.52 guests per nm². The clean boundary has the same cutoffs, in its own repeat.", "structure_found_by": "The clean boundary is flat, ordered and at 0 K. 2,336 trials on interatomic potentials, ranked by the learned potential PET-MAD, proposed its forms. r²SCAN relaxed the best in a periodic bicrystal, whose boundaries are about 13 Å apart, and this is the lowest that ended soundly, or the simplest that ties with it. It was then set between two perfect crystals at r²SCAN's lattice, which were held at the offset of that bicrystal's grains, and r²SCAN relaxed the 19 Å between them again, in a slab with about 7 Å or more of each. At 1.38 guests per nm², a learned potential proposed the guest's sites, r²SCAN relaxed 6 of them, and the lowest sound one was taken. Each denser cell starts from that site in a smaller repeat, with no new search, so it needn't be the lowest form at its coverage, and whether it would form wasn't calculated. Every cell was relaxed as a bicrystal with guests at one of its two boundaries, whose grains could part and slide, and then between perfect crystals as the clean one was. The guests are an ordered array, and not a random one. The dilute guest had no moment over 0.1 μB, so no cell has spin.", "tests": "On 15 ordered grain boundaries in 11 conductors, 25 Å of each crystal in the slab changed the resistance by at most 0.5%. Relaxing a region about 10 Å thicker around each of those boundaries changed its resistance by at most 2%. As a second code, SIESTA with TBtrans repeated 200 of our smaller ordered boundaries in PBEsol, on the same structures and by the same formula. Of those, 95 had a guest, and 183 were drawn at random. It gave no result on 2 more. Our DFT code's whole resistance differed from SIESTA's by a median 1.3%, and by at most 20%. In seven null tests, in which the guest was the host's own atom in a shaken supercell, the resistance came within 1.5% of the clean boundary's, and our margin for a real change is twice that. Without the refined run, what the guests add in the main method moved by a median 0.2% of the clean boundary's resistance, and by at most 3%, in 51 cells of 19 cases. A null test at copper's coherent twin was then 3.6% off, so without that run the margin is 7% at a boundary that reflects under a tenth.", "lab_check": "We found no usable measurement of what a known amount of an impurity adds to a boundary's resistance. On elemental metals' clean boundaries this method missed its lab check, as in earlier studies, since real polycrystals resisted up to several times as much.", "the_dilute_site": {"about": "In r²SCAN, PBEsol and RPBE, on r²SCAN's structures, scaled to each method's lattice, at a fixed length and at 0 K. A negative energy favours the boundary over the guest's lowest site in the bulk. In 20 tests, twice the area moved such an energy by about 0.04 eV on average (3 to 6% of the mean size), and by 0.2 eV at most. The lab check above isn't of these energies.", "sort": "in place of Ir", "distance_from_the_boundary's_plane_A": 1.32, "segregation_energy_eV": {"r²SCAN": -1.17, "PBEsol": -1.12, "RPBE": -1.05}}, "by_coverage": [{"guests_per_nm2": 1.38, "guests'_spacing_along_their_rows_and_between_those_A": [8.6, 8.4], "doubts": ["Some of these results are doubtful; see the notes after them."], "results": {"r²SCAN": {"specific_resistance_fOhm_m2": 0.617, "conductance_per_fOhm_m2": 0.8941, "perfect_crystal's_ballistic_conductance_per_fOhm_m2": 1.99, "percent_of_channels_reflected": 55.1, "program's_estimate_of_the_k_sum's_error_in_the_conductance_percent": 0.9}, "PBEsol": {"specific_resistance_fOhm_m2": 0.604, "conductance_per_fOhm_m2": 0.9084, "perfect_crystal's_ballistic_conductance_per_fOhm_m2": 2.01, "percent_of_channels_reflected": 54.8, "program's_estimate_of_the_k_sum's_error_in_the_conductance_percent": 0.9}, "LAK": {"specific_resistance_fOhm_m2": 0.647, "conductance_per_fOhm_m2": 0.8646, "perfect_crystal's_ballistic_conductance_per_fOhm_m2": 1.96, "percent_of_channels_reflected": 55.9, "program's_estimate_of_the_k_sum's_error_in_the_conductance_percent": 0.9}, "PBEsol+SOC": {"specific_resistance_fOhm_m2": 0.648, "conductance_per_fOhm_m2": 0.8513, "perfect_crystal's_ballistic_conductance_per_fOhm_m2": 1.9, "percent_of_channels_reflected": 55.2, "program's_estimate_of_the_k_sum's_error_in_the_conductance_percent": 0.9}}, "clean_boundary's_specific_resistance_fOhm_m2": {"r²SCAN": 0.575, "PBEsol": 0.563, "LAK": 0.603, "PBEsol+SOC": 0.602}, "added_resistance_fOhm_m2": {"r²SCAN": 0.042, "PBEsol": 0.041, "LAK": 0.044, "PBEsol+SOC": 0.047}, "added_as_percent_of_the_clean": {"r²SCAN": 7, "PBEsol": 7, "LAK": 7, "PBEsol+SOC": 8}, "agreement": "All 4 methods with a value have it raise the resistance, by 7% to 8%.", "in_r²SCAN": {"guest's_neighbours_within_1.25_times_its_shortest_bonds_A": {"Ir": [2.31, 2.31, 2.39, 2.68, 2.85]}, "widening_over_the_clean_boundary_A": 0.03, "grains'_slide_from_the_start_A": 0.03, "largest_change_in_a_distance_under_3.5_A_from_the_start_A": 0.02, "guest's_Bader_charge_e": -0.2}, "notes_on_the_results": {"doubts": ["In r²SCAN and PBEsol and LAK and PBEsol+SOC this cell or the clean one lacks the second, refined self-consistent run, so their difference is less sure."]}}, {"guests_per_nm2": 2.76, "guests'_spacing_along_their_rows_and_between_those_A": [5.4, 6.7], "doubts": ["Some of these results are doubtful; see the notes after them."], "results": {"r²SCAN": {"specific_resistance_fOhm_m2": 0.694, "conductance_per_fOhm_m2": 0.8376, "perfect_crystal's_ballistic_conductance_per_fOhm_m2": 2.0, "percent_of_channels_reflected": 58.1, "program's_estimate_of_the_k_sum's_error_in_the_conductance_percent": 0.9}, "PBEsol": {"specific_resistance_fOhm_m2": 0.676, "conductance_per_fOhm_m2": 0.8515, "perfect_crystal's_ballistic_conductance_per_fOhm_m2": 2.01, "percent_of_channels_reflected": 57.6, "program's_estimate_of_the_k_sum's_error_in_the_conductance_percent": 0.9}, "LAK": {"specific_resistance_fOhm_m2": 0.733, "conductance_per_fOhm_m2": 0.8059, "perfect_crystal's_ballistic_conductance_per_fOhm_m2": 1.97, "percent_of_channels_reflected": 59.0, "program's_estimate_of_the_k_sum's_error_in_the_conductance_percent": 0.8}, "PBEsol+SOC": {"specific_resistance_fOhm_m2": 0.718, "conductance_per_fOhm_m2": 0.8037, "perfect_crystal's_ballistic_conductance_per_fOhm_m2": 1.9, "percent_of_channels_reflected": 57.7, "program's_estimate_of_the_k_sum's_error_in_the_conductance_percent": 0.9}}, "clean_boundary's_specific_resistance_fOhm_m2": {"r²SCAN": 0.575, "PBEsol": 0.563, "LAK": 0.603, "PBEsol+SOC": 0.602}, "added_resistance_fOhm_m2": {"r²SCAN": 0.119, "PBEsol": 0.114, "LAK": 0.129, "PBEsol+SOC": 0.117}, "added_as_percent_of_the_clean": {"r²SCAN": 21, "PBEsol": 20, "LAK": 21, "PBEsol+SOC": 19}, "agreement": "All 4 methods with a value have it raise the resistance, by 19% to 21%.", "in_r²SCAN": {"guest's_neighbours_within_1.25_times_its_shortest_bonds_A": {"Ir": [2.3, 2.32, 2.33, 2.64, 2.85]}, "widening_over_the_clean_boundary_A": 0.06, "grains'_slide_from_the_start_A": 0.11, "largest_change_in_a_distance_under_3.5_A_from_the_start_A": 0.21, "guest's_Bader_charge_e": -0.16}, "notes_on_the_results": {"doubts": ["In r²SCAN and PBEsol and LAK and PBEsol+SOC this cell or the clean one lacks the second, refined self-consistent run, so their difference is less sure."]}}, {"guests_per_nm2": 5.52, "guests'_spacing_along_their_rows_and_between_those_A": [2.7, 6.7], "doubts": ["Some of these results are doubtful; see the notes after them."], "results": {"r²SCAN": {"specific_resistance_fOhm_m2": 0.808, "conductance_per_fOhm_m2": 0.7646, "perfect_crystal's_ballistic_conductance_per_fOhm_m2": 2.0, "percent_of_channels_reflected": 61.8, "program's_estimate_of_the_k_sum's_error_in_the_conductance_percent": 0.7}, "PBEsol": {"specific_resistance_fOhm_m2": 0.784, "conductance_per_fOhm_m2": 0.7811, "perfect_crystal's_ballistic_conductance_per_fOhm_m2": 2.02, "percent_of_channels_reflected": 61.2, "program's_estimate_of_the_k_sum's_error_in_the_conductance_percent": 0.7}, "LAK": {"specific_resistance_fOhm_m2": 0.844, "conductance_per_fOhm_m2": 0.7393, "perfect_crystal's_ballistic_conductance_per_fOhm_m2": 1.97, "percent_of_channels_reflected": 62.4, "program's_estimate_of_the_k_sum's_error_in_the_conductance_percent": 0.8}, "PBEsol+SOC": {"specific_resistance_fOhm_m2": 0.842, "conductance_per_fOhm_m2": 0.7309, "perfect_crystal's_ballistic_conductance_per_fOhm_m2": 1.9, "percent_of_channels_reflected": 61.6, "program's_estimate_of_the_k_sum's_error_in_the_conductance_percent": 0.8}}, "clean_boundary's_specific_resistance_fOhm_m2": {"r²SCAN": 0.575, "PBEsol": 0.563, "LAK": 0.603, "PBEsol+SOC": 0.602}, "added_resistance_fOhm_m2": {"r²SCAN": 0.233, "PBEsol": 0.221, "LAK": 0.241, "PBEsol+SOC": 0.241}, "added_as_percent_of_the_clean": {"r²SCAN": 41, "PBEsol": 39, "LAK": 40, "PBEsol+SOC": 40}, "agreement": "All 4 methods with a value have it raise the resistance, by 39% to 41%.", "in_r²SCAN": {"guest's_neighbours_within_1.25_times_its_shortest_bonds_A": {"Ir": [2.29, 2.38, 2.5, 2.51], "S": [2.72, 2.72]}, "widening_over_the_clean_boundary_A": 0.16, "grains'_slide_from_the_start_A": 0.22, "largest_change_in_a_distance_under_3.5_A_from_the_start_A": 0.48, "guest's_Bader_charge_e": -0.19}, "notes_on_the_results": {"doubts": ["In r²SCAN and PBEsol and LAK and PBEsol+SOC this cell or the clean one lacks the second, refined self-consistent run, so their difference is less sure."]}}], "the_boundary": {"about": "In r²SCAN, for the clean boundary in the periodic bicrystal. A bond joins atoms within 3.28 Å. An atom is disturbed if its neighbours lie, as a root mean square, over a tenth of the shortest bond from their places in either grain.", "lattice_constants_A": [3.845, 3.845, 3.845], "energy_J_m2": 0.97, "excess_volume_A3_per_A2": 0.23, "repeat's_area_A2": 18.1, "the_boundary's_plane_is": "a glide plane", "disturbed_atoms_per_nm2": 33.1, "net_bonds_missing_per_nm2": 22.1, "shortest_distances_A": {"bicrystal": {"Ir–Ir": 2.62}, "bulk": {"Ir–Ir": 2.72}}}, "structure_at_5.52_guests_per_nm2": {"guest's_place_among_the_atoms_between_counted_from_0": 10, "repeat_in_the_plane_A": [[2.7188, 0.0, 0.0], [0.0, 6.6597, 0.0]], "lower_crystal": {"fills_the_heights_below_A": 3.247, "vectors_A": [[-2.7188, 0.0, 0.0], [0.0, -6.6597, 0.0], [1.3594, -2.2199, 0.7849]], "atoms_A": [["Ir", 2.024, 3.902, 6.779]]}, "atoms_between_A": [["Ir", 2.024, 6.117, 3.665], ["Ir", 0.665, 3.894, 4.414], ["Ir", 2.024, 1.68, 5.201], ["Ir", 0.665, 6.132, 6.01], ["Ir", 2.024, 3.9, 6.759], ["Ir", 0.665, 1.661, 7.592], ["Ir", 2.024, 6.121, 8.351], ["Ir", 0.665, 3.935, 9.079], ["Ir", 2.025, 1.718, 9.897], ["Ir", 2.025, 3.9, 11.416], ["S", 0.665, 5.997, 11.581], ["Ir", 0.665, 1.621, 12.262], ["Ir", 0.665, 4.829, 13.546], ["Ir", 2.025, 0.42, 14.288], ["Ir", 0.665, 2.58, 14.951], ["Ir", 2.025, 4.787, 15.812], ["Ir", 0.665, 0.346, 16.617], ["Ir", 2.024, 2.579, 17.345], ["Ir", 0.665, 4.791, 18.172], ["Ir", 2.024, 0.347, 18.947], ["Ir", 0.665, 2.569, 19.698], ["Ir", 2.024, 4.785, 20.522], ["Ir", 0.665, 0.346, 21.302], ["Ir", 2.024, 2.565, 22.064]], "upper_crystal": {"fills_the_heights_above_A": 22.474, "vectors_A": [[2.7188, 0.0, 0.0], [0.0, 6.6597, 0.0], [-1.3594, 2.2199, 0.7849]], "atoms_A": [["Ir", 0.665, 2.568, 19.727]]}}, "run_times": ["r²SCAN relaxation between two leads, in our DFT code, 2 runs (42 atoms): 56 to 193 s each on 16 vCPUs (AMD EPYC, Intel Xeon 6975P-C).", "r²SCAN relaxation of a bicrystal and its third vector, in our DFT code, 2 runs (128 atoms): 101 to 276 s each on 32 vCPUs (AMD EPYC 9755).", "r²SCAN relaxation between two leads, in our DFT code, 2 runs (84 to 168 atoms): 319 to 513 s each on 32 vCPUs (AMD EPYC, AMD EPYC 9755).", "r²SCAN transmission in our DFT code, 2 runs (124 to 248 atoms): 105 to 333 s each on one H100.", "PBEsol transmission in our DFT code, 2 runs (124 to 248 atoms): 92 to 250 s each on one H100.", "LAK transmission in our DFT code, 2 runs (124 to 248 atoms): 104 to 369 s each on one H100.", "PBEsol+SOC transmission in our DFT code, 2 runs (124 to 248 atoms): 438 to 1,461 s each on one H100.", "r²SCAN transmission in our DFT code, 2 runs (62 atoms): 806 to 892 s each on 16 vCPUs (AMD EPYC, Intel Xeon Platinum 8488C).", "PBEsol transmission in our DFT code, 2 runs (62 atoms): 503 to 564 s each on 16 vCPUs (AMD EPYC, Intel Xeon).", "LAK transmission in our DFT code, 2 runs (62 atoms): 877 to 1,613 s each on 16 vCPUs (Intel Xeon 6975P-C, Intel Xeon Platinum 8488C).", "PBEsol+SOC transmission in our DFT code, 2 runs (62 atoms): 1,005 to 3,563 s each on 32 vCPUs (AMD EPYC, AMD EPYC 9755).", "r²SCAN relaxation of a bicrystal and its third vector, in our DFT code, 4 runs (32 to 64 atoms): 42 to 577 s each on 16 vCPUs (Intel Xeon, Intel Xeon 6975P-C)."]}